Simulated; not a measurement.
{"step": "a step that breaks As98–As99, O131–Al190 and F243–H244 and forms As98–H244, As101–As104 and Al234–F243, which the search gave in place of As• + HF → As–F + H", "site": "a dangling bond on As, backed by two Ga", "place": "0.7 Å into the GaAs from interface 1, the upper As-terminated (001) face of GaAs under Al₂O₃", "stack": "Al₂O₃ on As-terminated GaAs(001)", "model": "The clean cell has 242 atoms and is 11.3 × 11.3 Å in the plane. It repeats 19 Å of GaAs and 12 Å of amorphous Al₂O₃, with no vacuum. The cell is a periodic stack of 19 Å of GaAs(001), at its own r²SCAN lattice in the plane, and 12 Å of amorphous Al₂O₃, of about 3.1 g/cm³. The channel's two faces have 12 As–Al and 4 As–H bonds, and 4 As–As between their own atoms. The film has just enough oxygen to close every shell. The learned potentials NEP89 and PET-MAD melted the film and cooled it over about 110 ps, with restraints that kept the faces' chosen bonds, the layers and a small dipole, and kept it from crystallising. It was chosen from several such quenches for a clean gap and a weak field in the channel, in r²SCAN. r²SCAN made and undid 24 defects in it, to let it settle, and relaxed its atoms and its period. A real interface has many local structures, and this is only one model. Its faces' As was allowed to bond to the film's metal but not to O, which sets a large dipole. Eight As atoms there are threefold. In HSE06 the film's bands, and probably its defects' levels with them, lie 1.0 eV lower against the channel than on a cation-terminated (001) face, and the barrier for electrons is 0.4 eV in place of 1.4. Measured barriers are nearer the latter.", "method": "Plane-wave PAW DFT in our DFT code, with waves that fade out about a cutoff of 510 eV and end at 561, the one k-point (¼, ¼, ¼) and 0.01 eV of Gaussian smearing. A model of springs sketched routes for this step, with its possible partners and the sides from which they meet. PET-MAD and another learned potential followed those, and proposed 4 routes. The meta-GGA r²SCAN took a single point at each one's top, and relaxed the ends of each, with all atoms free in a fixed lattice. It ran a climbing-image nudged elastic band of five inner images on 1 of them. That path dipped under an end, so it was run again from the dip. The screened hybrid HSE06 then relaxed that route's ends and band again. The values in the double range-separated hybrid HISS and the long-range corrected hybrid LC-ωPBE are single points on HSE06's structures. The values in r²SCAN+rVV10 and the GGA RPBE are single points on r²SCAN's structures. The periodic images of each stage's fitted dipole are removed by this study's own model of layered dielectrics. Every functional's start, top and end were solved with a search for lower electronic states. This is one step at one site of one model, and another mechanism can be lower. The energies have no vibrations, tunnelling or temperature.", "known_errors": "Against 10 measured activation energies of H₂'s reaction with dangling bonds and of the H's loss, with zero-point terms, HSE06 was 0.35 eV off on average (16% of their size). That missed our marks, but beat predicting no change between like cases. The others' mean misses were: HISS 0.36 eV (17%), r²SCAN 0.39 eV (18%). At the Si and Ge of a channel, its barriers counted from H₂ in the gas were on average 0.33 eV too low (21%), and its energies to free an H atom 0.48 eV too high (18%). Some of the measured barriers count from H₂ dissolved in the oxide, which could move that first error by 0.1 eV (6%) either way. Those are all in Si, SiGe, SiC or SiO₂, and no other material's, passivant's or step's energy was checked. In 162 cases drawn at random, a wider search from another seed found a top over 0.1 eV lower in r²SCAN for 11, by up to 1.05 eV (65% of its barrier). In 124 cases, VASP's r²SCAN barrier on the same structures differed by 0.01 eV on average (0.9%). A site alone was relaxed once from the clean stack's structure, with no search for lower forms. ", "notes": ["The path was begun for the named step, so a more direct one between these ends can be much lower.", "In HSE06 and r²SCAN the step between the relaxed ends differs from its name, as As101–As104 also forms and As101–F243 is parted at both ends.", "In HSE06 and r²SCAN the H that is given off ends bonded to As98, and not as a free atom.", "In HSE06 the program warned that an end may lie above its minimum, which would make the barrier from it too low.", "In HSE06 and r²SCAN an atom over 5 Å away moves by over 0.4 Å between the ends, so the energies may include a change in the stack itself.", "In HSE06 and r²SCAN the top is that of the reactants' approach, and F243–H244 breaks between later images, so no rates are given.", "In r²SCAN the start reacted as it relaxed, so it was relaxed again with As101–F243 held apart, at about a learned potential's distance. It is no minimum, and energies that count from it depend on that distance.", "The two paths differ in whether O131–Al190 changes, so some of the functionals' spread may come from that.", "In HSE06, HISS, LC-ωPBE, r²SCAN, r²SCAN+rVV10 and RPBE the end has spin or a change of bonds elsewhere in the stack. Its energy then depends on this thin cell, so no barrier or reaction energy uses it."], "conventions": "The reaction energy is the end's less the start's. Each is this route's own local minimum, with the reactants or the products side by side, and their lowest form can lie well under it. Atoms keep their numbers in the clean stack, but for added ones and the site's own H, which follow those, and z runs across the layers. Each near atom is given in one periodic image, so a bond may cross the cell's edge. An IAO charge is an atom's charge in our DFT code's intrinsic atomic orbitals.", "bonds_in_HSE06": {"broken": ["As98–As99", "O131–Al190", "F243–H244"], "formed": ["As98–H244", "As101–As104", "Al234–F243"]}, "barrier_eV": {"HSE06": 0.3, "HISS": 0.37, "LC-ωPBE": 0.65, "r²SCAN": 0.3, "r²SCAN+rVV10": 0.27, "RPBE": 0.24}, "eV over the neutral dangling bond alone and HF in the gas": {"start": {"HSE06": -0.05, "HISS": -0.09, "LC-ωPBE": -0.16, "r²SCAN": -0.28, "r²SCAN+rVV10": -0.43, "RPBE": 0.31}, "top": {"HSE06": 0.25, "HISS": 0.28, "LC-ωPBE": 0.49, "r²SCAN": 0.02, "r²SCAN+rVV10": -0.16, "RPBE": 0.55}}, "agreement_of_the_functionals": {"spread_of_the_barrier": "0.41 eV, or 137% of HSE06's barrier"}, "paths": {"HSE06": {"distance_along_it_angstrom": [0.0, 0.39, 1.26, 2.54, 3.6, 4.61, 5.6], "uncorrected_energy_eV": [0.0, -0.01, 0.3, -0.25, -1.04, -1.46, -1.6], "lengths_angstrom": {"As98–As99": [2.49, 2.49, 2.6, 3.26, 3.54, 3.68, 3.72], "As98–H244": [3.63, 3.75, 2.83, 2.03, 1.52, 1.52, 1.52], "As101–As104": [2.99, 2.97, 2.67, 2.5, 2.5, 2.51, 2.51], "As101–F243": [3.03, 2.98, 3.04, 2.92, 2.8, 2.79, 2.78], "O131–Al190": [2.0, 2.01, 2.01, 2.02, 2.05, 2.14, 2.79], "Al234–F243": [2.63, 2.32, 2.44, 2.14, 1.74, 1.73, 1.72], "F243–H244": [0.99, 1.01, 0.95, 1.02, 1.92, 2.17, 2.17]}}, "r²SCAN": {"distance_along_it_angstrom": [0.0, 0.87, 1.75, 2.45, 3.28, 4.17, 4.99], "uncorrected_energy_eV": [0.0, 0.3, -0.2, -0.73, -1.2, -1.59, -1.72], "lengths_angstrom": {"As98–As99": [2.51, 2.66, 3.11, 3.38, 3.44, 3.61, 3.73], "As98–H244": [3.6, 2.86, 2.07, 1.59, 1.51, 1.52, 1.52], "As101–As104": [3.03, 2.71, 2.52, 2.53, 2.52, 2.53, 2.53], "As101–F243": [3.09, 3.03, 2.92, 2.89, 2.81, 2.83, 2.82], "Al234–F243": [2.66, 2.36, 2.23, 1.79, 1.74, 1.74, 1.73], "F243–H244": [1.0, 0.96, 1.02, 1.56, 2.06, 2.17, 2.22]}}}, "hydrogen's_vibrations_in_r²SCAN": {"moving_atoms_with_all_others_held": ["H244"], "harmonic_modes_per_cm": {"start": [691, 728, 2368], "top": ["523i", 563, 3030], "end": [551, 583, 2147]}, "zero_point_energy_to_add_eV": {"barrier": {"H": -0.012, "D": -0.009}, "reverse_barrier": {"H": 0.019, "D": 0.014}, "reaction_energy": {"H": -0.031, "D": -0.022}}}, "electrons_in_HSE06": {"gap of GaAs, eV": 1.25, "start": {"iao_charges": {"F243": -0.45, "H244": 0.38, "As101": -0.28}, "hirshfeld_spins": {"As104": 0.31, "As101": 0.3, "H244": 0.05}, "localised orbitals over the valence edge of GaAs": [{"eV": 0.26, "spin": "up", "filling": 1.0, "largest_shares": {"As104": 0.28, "As101": 0.21, "H244": 0.11}}, {"eV": 1.29, "spin": "down", "filling": 0.0, "largest_shares": {"As104": 0.22, "As101": 0.18, "H244": 0.1}}]}, "top": {"iao_charges": {"F243": -0.43, "H244": 0.42, "As101": -0.17}, "hirshfeld_spins": {"As101": 0.14, "As104": 0.12, "As98": 0.11, "H244": 0.08}, "localised orbitals over the valence edge of GaAs": [{"eV": 0.78, "spin": "up", "filling": 1.0, "largest_shares": {"H244": 0.16, "As104": 0.12, "As101": 0.1, "As98": 0.08}}, {"eV": 1.41, "spin": "down", "filling": 0.0, "largest_shares": {"H244": 0.12, "As98": 0.09, "As101": 0.09, "As104": 0.09}}]}, "end": {"iao_charges": {"F243": -0.6, "H244": 0.02, "As101": -0.03}, "hirshfeld_spins": {"As6": 0.59, "As3": 0.18}}}, "ends_in_HSE06": {"start": [{"atom": "F243", "bonds_angstrom": {"H244": 0.986}}, {"atom": "H244", "bonds_angstrom": {"F243": 0.986}}, {"atom": "As101", "bonds_angstrom": {"Ga93": 2.437, "Ga94": 2.553}, "bond_angles_degrees": [102.5]}], "end": [{"atom": "F243", "bonds_angstrom": {"Al234": 1.721}}, {"atom": "H244", "bonds_angstrom": {"As98": 1.518}}, {"atom": "As101", "bonds_angstrom": {"As104": 2.509, "Ga93": 2.527, "Ga94": 2.548}, "bond_angles_degrees": [98.7, 101.5, 106.1]}]}, "near_atoms_in_HSE06_angstrom": {"start": {"H244": [0.6, -0.23, 0.03], "F243": [0.5, 0.69, 0.37], "As101": [1.16, -2.17, -0.39], "O112": [-0.76, 0.42, 2.62], "As98": [-2.52, 1.56, -0.44], "Ga94": [2.41, -0.45, -1.81], "Al234": [1.02, 0.26, 2.91], "Ga95": [-0.7, 2.49, -1.83], "Al134": [-1.77, -1.04, 2.73], "As85": [0.85, 1.04, -3.16], "O188": [-0.89, -2.52, 2.2], "O126": [2.01, 1.55, 2.37], "Al213": [2.47, 2.34, 0.75], "O237": [2.05, -1.2, 2.67], "Ga93": [-0.5, -3.03, -1.95], "Al144": [1.09, -2.69, 2.39], "Ga90": [-3.39, -0.31, -1.88], "As103": [0.87, 3.87, -0.36], "As102": [3.94, 0.76, -0.36], "Al128": [-1.61, 1.88, 3.29], "O183": [-3.48, -0.84, 2.41], "O156": [0.81, 0.07, 4.71], "O186": [2.24, -4.02, 2.26], "As104": [3.44, -4.07, -0.74], "As99": [-4.28, 3.26, -0.9], "Al190": [-0.74, -0.21, 5.57], "O131": [-0.18, -1.89, 6.49]}, "top, those over 0.1 Å from the start": {"H244": [0.0, 0.0, 0.0], "F243": [0.64, 0.51, 0.49], "As101": [1.3, -2.32, -0.42], "As98": [-2.43, 1.4, -0.42], "As104": [3.32, -4.03, -0.74]}, "end, those over 0.1 Å from the start": {"H244": [-1.2, 0.03, -0.03], "F243": [0.75, -0.1, 0.92], "As101": [1.44, -2.44, -0.42], "O112": [-0.82, 0.57, 2.66], "As98": [-2.22, 1.09, -0.38], "Al234": [1.04, 0.26, 2.58], "Ga95": [-0.66, 2.3, -1.78], "Al134": [-1.74, -0.93, 2.67], "O188": [-0.82, -2.4, 2.15], "O126": [2.07, 1.63, 2.35], "O237": [2.18, -1.21, 2.72], "Ga93": [-0.45, -3.19, -1.93], "Ga90": [-3.32, -0.45, -1.91], "Al128": [-1.67, 2.04, 3.16], "O156": [0.82, 0.18, 4.52], "As104": [3.3, -4.09, -0.76], "As99": [-4.88, 3.69, -0.28], "Al190": [-0.79, 0.2, 5.22], "O131": [-0.22, -2.19, 6.53]}}, "other_routes_in_r²SCAN": ["Both its ends relaxed to the same bonds."], "run_times": ["r²SCAN relaxation in our DFT code (242 atoms): 146 s on 16 vCPUs (AMD EPYC).", "r²SCAN single point with a search for lower states in our DFT code, 2 runs (241 to 242 atoms): 100 to 247 s each on 32 vCPUs (AMD EPYC).", "sketches of the reaction's routes from a model of springs: 4 s on 2 vCPUs (AMD EPYC).", "searches for saddles and their ends with a learned potential, and not DFT (243 atoms): 83 s on one shared H100.", "r²SCAN single point in our DFT code, 4 runs (243 atoms): 120 to 438 s each on 16 vCPUs (AMD EPYC, AMD EPYC 9755, Intel Xeon, Intel Xeon 6975P-C).", "r²SCAN relaxation of a reaction's end in our DFT code, 12 runs (241 to 243 atoms): 330 to 2,060 s each on 16 vCPUs (AMD EPYC, AMD EPYC 9755, Intel Xeon, Intel Xeon 6975P-C).", "search of the reaction's routes with the learned potential PET-MAD (243 atoms): 900 s on 16 vCPUs (Intel Xeon).", "r²SCAN relaxation of a reaction's end in our DFT code, 5 runs (242 to 243 atoms): 15 to 28 s each on one H100.", "r²SCAN elastic band in our DFT code (243 atoms): 3,391 s on 32 vCPUs (AMD EPYC).", "r²SCAN elastic band in our DFT code (243 atoms): 140 s on one H100.", "r²SCAN single point with a search for lower states in our DFT code, 4 runs (242 to 243 atoms): 15 to 20 s each on one H100.", "HSE06 relaxation in our DFT code (242 atoms): 32 s on one H200.", "HSE06 single point with a search for lower states in our DFT code (242 atoms): 48 s on one H200.", "HSE06 relaxation of a reaction's end in our DFT code, 3 runs (242 to 243 atoms): 24 to 48 s each on one H100.", "HSE06 elastic band in our DFT code (243 atoms): 400 s on one H100.", "HSE06 single point with a search for lower states in our DFT code, 5 runs (241 to 243 atoms): 46 to 61 s each on one H100.", "HSE06 relaxation of a reaction's end in our DFT code (241 atoms): 31 s on one H200.", "HISS single point with a search for lower states in our DFT code, 5 runs (241 to 243 atoms): 63 to 70 s each on one H100.", "HISS single point with a search for lower states in our DFT code (242 atoms): 74 s on one H200.", "RPBE single point with a search for lower states in our DFT code, 4 runs (242 to 243 atoms): 13 to 17 s each on one H100.", "RPBE single point with a search for lower states in our DFT code, 2 runs (241 to 242 atoms): 111 to 243 s each on 32 vCPUs (AMD EPYC).", "r²SCAN+rVV10 single point with a search for lower states in our DFT code, 4 runs (242 to 243 atoms): 14 to 20 s each on one H100.", "r²SCAN+rVV10 single point with a search for lower states in our DFT code, 2 runs (241 to 242 atoms): 139 to 261 s each on 32 vCPUs (AMD EPYC).", "LC-ωPBE single point with a search for lower states in our DFT code, 4 runs (242 to 243 atoms): 103 to 149 s each on one H100.", "LC-ωPBE single point with a search for lower states in our DFT code, 2 runs (241 to 242 atoms): 105 to 109 s each on one H200.", "r²SCAN displacements of hydrogen in our DFT code, 3 runs (243 atoms): 493 to 622 s each on 16 vCPUs (AMD EPYC)."]}